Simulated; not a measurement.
{"subject": "A step of wet etching: the Si–N bond of Si(NH₂)₃–N(CH₃)SiH₃, attacked in water by HF with H₃O⁺, with 3 further water molecules", "context": "The cluster is a free molecule that stands for one site of SiCN, with no lattice to hold it. The etchant is met in acidified HF. Clusters and etchants are crossed systematically, so this needn't be a workable etch, and one step's rate isn't a film's etch rate.", "cluster_smiles": "C[N:2]([SiH3])[Si:1](N)(N)N", "etchant_smiles": "[FH:3].[OH3+]", "numbered_atoms": "1 is the centre, 2 leaves it, and 3 or an atom like it attacks. Protons on N, O, S and halogens are free to move, so the names are of the starting forms.", "total_charge": 1, "method": {"search": "A learned potential (OrbMol-v2), with a correction for the solvent that we fitted to DFT, searched at random for the complexes, intermediates and saddles, with protons passing directly or by way of the other molecules. It kept only paths on which the named etchant breaks the named bond, though a water may bind the centre too, and which leave the cluster's other bonds whole. So an attack by another of the molecules, on another bond or on a capping group may be faster. Most of that search ran on a quicker network that we taught to copy the potential, which then refined the lowest. All structures are closed shells, so no path by way of radicals, or of the solid's own electrons and holes, was searched.", "structures_and_vibrations": "B3LYP-D4 in PySCF, in a C-PCM continuum of water with SMD's radii (but at least 2 Å for metals), then converged the lowest candidates, followed each saddle downhill to both its ends by relaxations in short steps, and gave the vibrations, by differences of its forces. Its basis is def2-SVP on H to F, and def2-TZVP on heavier atoms without the main groups' f functions, with diffuse functions on N, chalcogens and halogens. Every structure, vibration and energy here is from DFT or beyond. ", "energies": "Final energies are single points by PySCF, in the def2-TZVPD basis with density fitting, in SMD's continuum of water at 25 °C, with SMD18's radii for Br and I and at least 2 Å for each metal. Elements past Kr have def2's scalar-relativistic core potentials, and there is no other relativity, no spin–orbit coupling and no counterpoise correction. The second continuum is C-PCM, with 1.2 times the van der Waals radii (1.32 Å for H, and at least 2.4 Å for metals) and no surface tensions. The values in a vacuum are on the same structures. There most ions with two or more negative charges don't bind their last electrons, which only the basis holds in. CCSD(T) is a composite estimate of its basis limit in a vacuum, with ωB97M-V's solvation energy added: Hartree–Fock in quadruple zeta, MP2's correlation extrapolated from triple and quadruple zeta (both by PySCF), and Psi4's DLPNO-CCSD(T) less its local MP2 in triple zeta, with its normal cut-offs, but for a tight one on pairs and looser ones on triples. The bases are jun-cc-pV(n+d)Z for H, B to F and Al to Cl, cc-pwCVnZ for the d block, and aug-cc-pwCVnZ less its highest diffuse shell for the heavier p block, with core potentials from Cu on. The d block's outer cores and the heavier p block's d shells are correlated, and other cores are frozen. On 14 small reactions of ours, the local approximation was 0.014 eV (0.6% of their mean size) from canonical CCSD(T) on average, and at most 0.04 eV (3%), and bound every complex a little too weakly.", "charges_and_bond_orders": "Charges, Wiberg's bond orders (both in intrinsic atomic orbitals) and frontier levels are ωB97M-V's in SMD. Atoms are numbered by their lines in that point's own structure, and angles are in degrees.", "free_energies": "A free energy adds to each method's energy the zero-point and thermal terms of a rigid rotor and harmonic oscillator, with Grimme's free-rotor entropy for soft modes, at 1 mol/L. Each state is the lowest arrangement that was found for it, with no symmetry number or entropy of conformers, so values are for one bond. Changes of conformer and of hydrogen bonds, the moves of protons away from an intermediate's centre or within the reactants' and products' complexes, and a metal's uptake of water are all taken to be fast.", "barriers_and_rates": "The barrier is the largest rise in free energy along the path, from the separate reactants, their complex, or any intermediate that is reached before that rise's top. B3LYP-D4, with estimated thermal terms, judges which minima off the path are so reached. But where such a minimum seemed deep enough to raise the barrier, and its way in lay within about 30 kJ/mol of that top, ωB97M-V at 25 °C settles it for all methods. Every method's barrier is along the path that is lowest by ωB97M-V, which needn't be its own lowest. Rates are Eyring's, with no tunnelling or recrossing. The continuum is that of pure water at 25 °C at every temperature, which is a rough stand-in for a hot or concentrated bath, and its own entropy is counted in the energy. Bringing molecules together costs a gas's entropy here, so a barrier from the separate reactants probably grows too fast with temperature, by roughly 15 kJ/mol in 100 K, and these rates give no reliable activation energy."}, "known_errors": "These calculations missed their check against measurements, in every method. On 31 measured rates of molecules in water, ωB97M-V's barriers are 13 kJ/mol (17%) off on average, which is over a hundredfold in rate. It orders 49 of 53 clearly different pairs of molecules' rates rightly, but its differences are about as far off as the measured ones are large. Against 19 etch rates of Si, Ge and their compounds, each taken as one site's barrier, it's 27 kJ/mol (30%) off, and orders only 16 of 21 clear pairs rightly, so it doesn't predict selectivities. Its 22 activation energies are 30 kJ/mol (51%) too low on average. No molecule tested an oxidation, fluoride's attack on Si, or any bond of Si or Ge but Si–O, and nothing tested HfO₂, ZrO₂, a low-k film or any III–V compound but AlN. For Si–N bonds, ωB97M-V's barriers are 38 kJ/mol (40%) too low on average against six etch rates of silicon nitride, and they wrongly make it faster than silica in dilute HF. In our own tests, three new searches in place of the one, with an earlier and less thorough way of following them up, moved 102 barriers by 4 kJ/mol (6%) on average, 13 of them by over 10, and by at most 26. Converging and vibrating the structures again in a triple-zeta basis on every atom moved 21 smaller cases' barriers by 1.2 kJ/mol (1.4%) on average, and by at most 4. The forces leave out the grid's response. Adding it, on a finer grid, moved 34 structures' free energies by 0.3 kJ/mol on average (0.4% of a typical barrier), and by at most 3.", "separate_reactants": {"about": "The zero of every level is the cluster alone at 1 mol/L, and the etchant together with its waters at 1 mol/L, each in the continuum. That leaves out the coming together of HF and H₃O⁺ from a dilute bath, whose free energy is +21 kJ/mol by ωB97M-V at 1 mol/L, from three waters round each.", "cluster": {"centre": "Si4", "centre's_charge": 1.73, "centre's_neighbours": [{"atoms": "Si4–N2", "group": "N(C)(Si), which leaves", "length_ang": 1.738, "bond_order": 0.72, "charge": -1.03, "hydrogen_bonds_accepted": 0}, {"atoms": "Si4–N5", "group": "NH₂", "length_ang": 1.719, "bond_order": 0.81, "charge": -1.05, "hydrogen_bonds_accepted": 0, "angle_from_the_leaving_atom": 106}, {"atoms": "Si4–N6", "group": "NH₂", "length_ang": 1.72, "bond_order": 0.81, "charge": -1.06, "hydrogen_bonds_accepted": 0, "angle_from_the_leaving_atom": 119}, {"atoms": "Si4–N7", "group": "NH₂", "length_ang": 1.724, "bond_order": 0.79, "charge": -1.05, "hydrogen_bonds_accepted": 0, "angle_from_the_leaving_atom": 103}], "highest_filled_eV": -8.872, "lowest_empty_eV": 0.859}, "etchant_with_its_waters": {"molecules": "HF + H₃O⁺ + 3 H₂O", "highest_filled_eV": -12.274, "imaginary_modes_counted_as_real_per_cm": ["30i"]}}, "mechanism": "associative: the centre takes a new group, and the bond breaks afterwards", "lowest_path_found": [{"point": "the reactants' complex", "molecules": "Si₂CH₁₃N₄⁺ + HF + 4 H₂O", "free_energy_at_25_C_kJ_per_mol": {"ωB97M-V": -43.1, "PBE0-D3(BJ)": -48.6, "r²SCAN-D4": -44.6, "LC-ωPBE-D3(BJ)": -44.9, "ωB97M-V in C-PCM": -50.6}, "energy_without_thermal_terms_by_ωB97M-V_kJ_per_mol": -109.0, "centre": "Si4", "centre's_charge": 1.77, "centre's_neighbours": [{"atoms": "Si4–N2", "group": "N(C)(Si), which leaves", "length_ang": 1.703, "bond_order": 0.81, "charge": -1.02, "hydrogen_bonds_accepted": 0}, {"atoms": "Si4–N5", "group": "NH₃", "length_ang": 1.846, "bond_order": 0.54, "charge": -0.8, "hydrogen_bonds_accepted": 0, "angle_from_the_leaving_atom": 106}, {"atoms": "Si4–N6", "group": "NH₂", "length_ang": 1.685, "bond_order": 0.89, "charge": -1.04, "hydrogen_bonds_accepted": 0, "angle_from_the_leaving_atom": 112}, {"atoms": "Si4–N7", "group": "NH₂", "length_ang": 1.712, "bond_order": 0.82, "charge": -1.0, "hydrogen_bonds_accepted": 1, "angle_from_the_leaving_atom": 117}]}, {"point": "held point 1", "what": "No clearly lower saddle was found for this part, in which Si4–O9 forms. So B3LYP-D4 held that bond at a series of lengths, and relaxed each structure from its neighbour, starting from an arrangement that the learned potential had searched for. This is that scan's highest point.", "scan's_lengths_ang": [1.89, 1.93, 2.08, 2.24, 2.41, 2.57], "scan's_B3LYP-D4_energies_above_a_minimum_with_the_bond_whole_kJ_per_mol": [8.2, 8.0, 11.2, 17.6, 19.8, 19.6], "free_energy_at_25_C_kJ_per_mol": {"ωB97M-V": -31.3, "PBE0-D3(BJ)": -31.8, "r²SCAN-D4": -30.9, "LC-ωPBE-D3(BJ)": -36.1, "ωB97M-V in C-PCM": -35.1}, "energy_without_thermal_terms_by_ωB97M-V_kJ_per_mol": -104.3, "centre": "Si4", "centre's_charge": 1.75, "centre's_neighbours": [{"atoms": "Si4–N2", "group": "N(C)(Si), which leaves", "length_ang": 1.697, "bond_order": 0.81, "charge": -1.02, "hydrogen_bonds_accepted": 0}, {"atoms": "Si4–N5", "group": "NH₃", "length_ang": 1.87, "bond_order": 0.54, "charge": -0.78, "hydrogen_bonds_accepted": 0, "angle_from_the_leaving_atom": 103}, {"atoms": "Si4–N6", "group": "NH₂", "length_ang": 1.673, "bond_order": 0.95, "charge": -1.01, "hydrogen_bonds_accepted": 0, "angle_from_the_leaving_atom": 124}, {"atoms": "Si4–N7", "group": "NH₃", "length_ang": 1.821, "bond_order": 0.6, "charge": -0.81, "hydrogen_bonds_accepted": 0, "angle_from_the_leaving_atom": 111}, {"atoms": "Si4–O9", "group": "OH₂", "length_ang": 2.408, "bond_order": 0.17, "charge": -0.76, "hydrogen_bonds_accepted": 0, "angle_from_the_leaving_atom": 87}], "other_imaginary_modes_counted_as_real_per_cm": ["8i"]}, {"point": "intermediate 1", "what": "an adduct", "molecules": "Si₂CH₁₆N₄O²⁺ + F⁻ + 3 H₂O", "free_energy_at_25_C_kJ_per_mol": {"ωB97M-V": -51.9, "PBE0-D3(BJ)": -50.7, "r²SCAN-D4": -53.8, "LC-ωPBE-D3(BJ)": -58.7, "ωB97M-V in C-PCM": -51.8}, "energy_without_thermal_terms_by_ωB97M-V_kJ_per_mol": -136.9, "centre": "Si4", "centre's_charge": 1.72, "centre's_neighbours": [{"atoms": "Si4–N2", "group": "N(C)(Si), which leaves", "length_ang": 1.719, "bond_order": 0.77, "charge": -1.02, "hydrogen_bonds_accepted": 0}, {"atoms": "Si4–N5", "group": "NH₃", "length_ang": 1.863, "bond_order": 0.56, "charge": -0.79, "hydrogen_bonds_accepted": 0, "angle_from_the_leaving_atom": 112}, {"atoms": "Si4–N6", "group": "NH₂", "length_ang": 1.697, "bond_order": 0.9, "charge": -1.01, "hydrogen_bonds_accepted": 0, "angle_from_the_leaving_atom": 126}, {"atoms": "Si4–N7", "group": "NH₃", "length_ang": 1.953, "bond_order": 0.47, "charge": -0.77, "hydrogen_bonds_accepted": 0, "angle_from_the_leaving_atom": 96}, {"atoms": "Si4–O9", "group": "OH₂", "length_ang": 1.88, "bond_order": 0.42, "charge": -0.72, "hydrogen_bonds_accepted": 0, "angle_from_the_leaving_atom": 92}]}, {"point": "saddle 1", "what": "Between the two ends of its descents, H28 moves from O9 to O12 and H33 moves from O12 to F8.", "unstable_mode_per_cm": "606i", "that_mode_mostly_changes": ["O12–H28", "O9–H28"], "free_energy_at_25_C_kJ_per_mol": {"ωB97M-V": -49.7, "PBE0-D3(BJ)": -52.0, "r²SCAN-D4": -56.5, "LC-ωPBE-D3(BJ)": -57.0, "ωB97M-V in C-PCM": -50.3}, "energy_without_thermal_terms_by_ωB97M-V_kJ_per_mol": -129.7, "centre": "Si4", "centre's_charge": 1.73, "centre's_neighbours": [{"atoms": "Si4–N2", "group": "N(C)(Si), which leaves", "length_ang": 1.725, "bond_order": 0.76, "charge": -1.02, "hydrogen_bonds_accepted": 0}, {"atoms": "Si4–N5", "group": "NH₃", "length_ang": 1.866, "bond_order": 0.55, "charge": -0.79, "hydrogen_bonds_accepted": 0, "angle_from_the_leaving_atom": 112}, {"atoms": "Si4–N6", "group": "NH₂", "length_ang": 1.702, "bond_order": 0.89, "charge": -1.02, "hydrogen_bonds_accepted": 0, "angle_from_the_leaving_atom": 129}, {"atoms": "Si4–N7", "group": "NH₃", "length_ang": 1.986, "bond_order": 0.45, "charge": -0.77, "hydrogen_bonds_accepted": 0, "angle_from_the_leaving_atom": 93}, {"atoms": "Si4–O9", "group": "OH₂", "length_ang": 1.828, "bond_order": 0.47, "charge": -0.76, "hydrogen_bonds_accepted": 0, "angle_from_the_leaving_atom": 91}], "other_changing_bonds": [{"atoms": "F8–H33", "length_ang": 1.412, "bond_order": 0.21}, {"atoms": "O9–H28", "length_ang": 1.203, "bond_order": 0.42}, {"atoms": "O12–H28", "length_ang": 1.213, "bond_order": 0.42}, {"atoms": "O12–H33", "length_ang": 1.041, "bond_order": 0.63}]}, {"point": "intermediate 2", "what": "an adduct", "molecules": "Si₂CH₁₅N₄O⁺ + HF + 3 H₂O", "free_energy_at_25_C_kJ_per_mol": {"ωB97M-V": -95.0, "PBE0-D3(BJ)": -96.7, "r²SCAN-D4": -100.6, "LC-ωPBE-D3(BJ)": -99.6, "ωB97M-V in C-PCM": -96.8}, "energy_without_thermal_terms_by_ωB97M-V_kJ_per_mol": -181.6, "centre": "Si4", "centre's_charge": 1.73, "centre's_neighbours": [{"atoms": "Si4–N2", "group": "N(C)(Si), which leaves", "length_ang": 1.736, "bond_order": 0.73, "charge": -1.02, "hydrogen_bonds_accepted": 0}, {"atoms": "Si4–N5", "group": "NH₂", "length_ang": 1.741, "bond_order": 0.78, "charge": -0.99, "hydrogen_bonds_accepted": 1, "angle_from_the_leaving_atom": 122}, {"atoms": "Si4–N6", "group": "NH₃", "length_ang": 2.001, "bond_order": 0.43, "charge": -0.76, "hydrogen_bonds_accepted": 0, "angle_from_the_leaving_atom": 93}, {"atoms": "Si4–N7", "group": "NH₃", "length_ang": 1.98, "bond_order": 0.43, "charge": -0.75, "hydrogen_bonds_accepted": 0, "angle_from_the_leaving_atom": 94}, {"atoms": "Si4–O9", "group": "OH", "length_ang": 1.662, "bond_order": 0.74, "charge": -0.89, "hydrogen_bonds_accepted": 1, "angle_from_the_leaving_atom": 116}]}, {"point": "saddle 2", "what": "Between the two ends of its descents, H33 moves from F8 to O12 and H34 moves from O12 to N5.", "unstable_mode_per_cm": "949i", "that_mode_mostly_changes": ["N5–H34", "O12–H34"], "free_energy_at_25_C_kJ_per_mol": {"ωB97M-V": -76.7, "PBE0-D3(BJ)": -84.7, "r²SCAN-D4": -91.4, "LC-ωPBE-D3(BJ)": -86.1, "ωB97M-V in C-PCM": -76.0}, "energy_without_thermal_terms_by_ωB97M-V_kJ_per_mol": -164.9, "centre": "Si4", "centre's_charge": 1.75, "centre's_neighbours": [{"atoms": "Si4–N2", "group": "N(C)(Si), which leaves", "length_ang": 1.726, "bond_order": 0.76, "charge": -1.02, "hydrogen_bonds_accepted": 0}, {"atoms": "Si4–N5", "group": "NH₂", "length_ang": 1.795, "bond_order": 0.67, "charge": -0.9, "hydrogen_bonds_accepted": 1, "angle_from_the_leaving_atom": 119}, {"atoms": "Si4–N6", "group": "NH₃", "length_ang": 1.977, "bond_order": 0.45, "charge": -0.77, "hydrogen_bonds_accepted": 0, "angle_from_the_leaving_atom": 94}, {"atoms": "Si4–N7", "group": "NH₃", "length_ang": 1.98, "bond_order": 0.44, "charge": -0.76, "hydrogen_bonds_accepted": 0, "angle_from_the_leaving_atom": 94}, {"atoms": "Si4–O9", "group": "OH", "length_ang": 1.653, "bond_order": 0.77, "charge": -0.89, "hydrogen_bonds_accepted": 1, "angle_from_the_leaving_atom": 122}], "other_changing_bonds": [{"atoms": "N5–H34", "length_ang": 1.324, "bond_order": 0.41}, {"atoms": "F8–H33", "length_ang": 1.433, "bond_order": 0.2}, {"atoms": "O12–H33", "length_ang": 1.038, "bond_order": 0.64}, {"atoms": "O12–H34", "length_ang": 1.202, "bond_order": 0.44}]}, {"point": "intermediate 3", "what": "an adduct", "molecules": "Si₂CH₁₆N₄O²⁺ + F⁻ + 3 H₂O", "free_energy_at_25_C_kJ_per_mol": {"ωB97M-V": -94.7, "PBE0-D3(BJ)": -96.1, "r²SCAN-D4": -99.3, "LC-ωPBE-D3(BJ)": -101.0, "ωB97M-V in C-PCM": -95.7}, "energy_without_thermal_terms_by_ωB97M-V_kJ_per_mol": -189.4, "centre": "Si4", "centre's_charge": 1.75, "centre's_neighbours": [{"atoms": "Si4–N2", "group": "N(C)(Si), which leaves", "length_ang": 1.72, "bond_order": 0.78, "charge": -1.02, "hydrogen_bonds_accepted": 0}, {"atoms": "Si4–N5", "group": "NH₃", "length_ang": 1.974, "bond_order": 0.46, "charge": -0.77, "hydrogen_bonds_accepted": 0, "angle_from_the_leaving_atom": 94}, {"atoms": "Si4–N6", "group": "NH₃", "length_ang": 1.856, "bond_order": 0.57, "charge": -0.8, "hydrogen_bonds_accepted": 0, "angle_from_the_leaving_atom": 114}, {"atoms": "Si4–N7", "group": "NH₃", "length_ang": 1.951, "bond_order": 0.47, "charge": -0.77, "hydrogen_bonds_accepted": 0, "angle_from_the_leaving_atom": 96}, {"atoms": "Si4–O9", "group": "OH", "length_ang": 1.637, "bond_order": 0.81, "charge": -0.91, "hydrogen_bonds_accepted": 0, "angle_from_the_leaving_atom": 124}]}, {"point": "saddle 3", "what": "Between the two ends of its descents, Si4–F8 forms.", "unstable_mode_per_cm": "100i", "that_mode_mostly_changes": ["Si4–F8"], "free_energy_at_25_C_kJ_per_mol": {"ωB97M-V": -78.3, "PBE0-D3(BJ)": -73.7, "r²SCAN-D4": -80.3, "LC-ωPBE-D3(BJ)": -82.3, "ωB97M-V in C-PCM": -77.7}, "energy_without_thermal_terms_by_ωB97M-V_kJ_per_mol": -174.0, "centre": "Si4", "centre's_charge": 1.75, "centre's_neighbours": [{"atoms": "Si4–N2", "group": "N(C)(Si), which leaves", "length_ang": 1.725, "bond_order": 0.74, "charge": -1.03, "hydrogen_bonds_accepted": 0}, {"atoms": "Si4–N5", "group": "NH₃", "length_ang": 1.945, "bond_order": 0.48, "charge": -0.75, "hydrogen_bonds_accepted": 0, "angle_from_the_leaving_atom": 100}, {"atoms": "Si4–N6", "group": "NH₃", "length_ang": 1.907, "bond_order": 0.53, "charge": -0.76, "hydrogen_bonds_accepted": 0, "angle_from_the_leaving_atom": 103}, {"atoms": "Si4–N7", "group": "NH₃", "length_ang": 1.929, "bond_order": 0.49, "charge": -0.76, "hydrogen_bonds_accepted": 0, "angle_from_the_leaving_atom": 100}, {"atoms": "Si4–F8", "group": "F", "length_ang": 2.659, "bond_order": 0.09, "charge": -0.69, "hydrogen_bonds_accepted": 2, "angle_from_the_leaving_atom": 169}, {"atoms": "Si4–O9", "group": "OH", "length_ang": 1.652, "bond_order": 0.77, "charge": -0.91, "hydrogen_bonds_accepted": 0, "angle_from_the_leaving_atom": 108}]}, {"point": "intermediate 4", "what": "an adduct", "molecules": "Si₂CH₁₆N₄OF⁺ + 3 H₂O", "free_energy_at_25_C_kJ_per_mol": {"ωB97M-V": -155.7, "PBE0-D3(BJ)": -145.9, "r²SCAN-D4": -153.7, "LC-ωPBE-D3(BJ)": -156.2, "ωB97M-V in C-PCM": -159.7}, "energy_without_thermal_terms_by_ωB97M-V_kJ_per_mol": -254.2, "centre": "Si4", "centre's_charge": 1.77, "centre's_neighbours": [{"atoms": "Si4–N2", "group": "N(C)(Si), which leaves", "length_ang": 1.782, "bond_order": 0.66, "charge": -1.02, "hydrogen_bonds_accepted": 0}, {"atoms": "Si4–N5", "group": "NH₃", "length_ang": 1.964, "bond_order": 0.46, "charge": -0.76, "hydrogen_bonds_accepted": 0, "angle_from_the_leaving_atom": 95}, {"atoms": "Si4–N6", "group": "NH₃", "length_ang": 2.016, "bond_order": 0.43, "charge": -0.74, "hydrogen_bonds_accepted": 0, "angle_from_the_leaving_atom": 179}, {"atoms": "Si4–N7", "group": "NH₃", "length_ang": 1.959, "bond_order": 0.45, "charge": -0.74, "hydrogen_bonds_accepted": 0, "angle_from_the_leaving_atom": 93}, {"atoms": "Si4–F8", "group": "F", "length_ang": 1.696, "bond_order": 0.51, "charge": -0.64, "hydrogen_bonds_accepted": 0, "angle_from_the_leaving_atom": 95}, {"atoms": "Si4–O12", "group": "OH", "length_ang": 1.729, "bond_order": 0.59, "charge": -0.89, "hydrogen_bonds_accepted": 1, "angle_from_the_leaving_atom": 92}]}, {"point": "saddle 4", "what": "Between the two ends of its descents, H29 moves from O10 to N2.", "unstable_mode_per_cm": "712i", "that_mode_mostly_changes": ["O10–H29", "N2–H29"], "free_energy_at_25_C_kJ_per_mol": {"ωB97M-V": -124.4, "PBE0-D3(BJ)": -121.8, "r²SCAN-D4": -135.0, "LC-ωPBE-D3(BJ)": -132.3, "ωB97M-V in C-PCM": -122.2}, "energy_without_thermal_terms_by_ωB97M-V_kJ_per_mol": -213.9, "note": "By ωB97M-V, with the thermal terms, it lies under a neighbouring minimum, and so is no barrier from that side.", "centre": "Si4", "centre's_charge": 1.76, "centre's_neighbours": [{"atoms": "Si4–N2", "group": "NH(C)(Si), which leaves", "length_ang": 1.901, "bond_order": 0.54, "charge": -0.86, "hydrogen_bonds_accepted": 0}, {"atoms": "Si4–N5", "group": "NH₃", "length_ang": 1.937, "bond_order": 0.49, "charge": -0.77, "hydrogen_bonds_accepted": 0, "angle_from_the_leaving_atom": 91}, {"atoms": "Si4–N6", "group": "NH₃", "length_ang": 1.968, "bond_order": 0.46, "charge": -0.75, "hydrogen_bonds_accepted": 0, "angle_from_the_leaving_atom": 176}, {"atoms": "Si4–N7", "group": "NH₃", "length_ang": 1.955, "bond_order": 0.47, "charge": -0.74, "hydrogen_bonds_accepted": 0, "angle_from_the_leaving_atom": 92}, {"atoms": "Si4–F8", "group": "F", "length_ang": 1.706, "bond_order": 0.49, "charge": -0.62, "hydrogen_bonds_accepted": 0, "angle_from_the_leaving_atom": 90}, {"atoms": "Si4–O9", "group": "OH", "length_ang": 1.695, "bond_order": 0.65, "charge": -0.91, "hydrogen_bonds_accepted": 1, "angle_from_the_leaving_atom": 96}], "other_changing_bonds": [{"atoms": "N2–H29", "length_ang": 1.205, "bond_order": 0.51}, {"atoms": "O10–H29", "length_ang": 1.326, "bond_order": 0.34}]}, {"point": "intermediate 5", "what": "an adduct", "molecules": "Si₂CH₁₇N₄OF²⁺ + OH⁻ + 2 H₂O", "free_energy_at_25_C_kJ_per_mol": {"ωB97M-V": -121.7, "PBE0-D3(BJ)": -116.5, "r²SCAN-D4": -128.6, "LC-ωPBE-D3(BJ)": -127.5, "ωB97M-V in C-PCM": -118.3}, "energy_without_thermal_terms_by_ωB97M-V_kJ_per_mol": -220.6, "centre": "Si4", "centre's_charge": 1.77, "centre's_neighbours": [{"atoms": "Si4–N2", "group": "NH(C)(Si), which leaves", "length_ang": 1.962, "bond_order": 0.48, "charge": -0.8, "hydrogen_bonds_accepted": 0}, {"atoms": "Si4–N5", "group": "NH₃", "length_ang": 1.921, "bond_order": 0.51, "charge": -0.78, "hydrogen_bonds_accepted": 0, "angle_from_the_leaving_atom": 89}, {"atoms": "Si4–N6", "group": "NH₃", "length_ang": 1.961, "bond_order": 0.47, "charge": -0.76, "hydrogen_bonds_accepted": 0, "angle_from_the_leaving_atom": 175}, {"atoms": "Si4–N7", "group": "NH₃", "length_ang": 1.942, "bond_order": 0.48, "charge": -0.75, "hydrogen_bonds_accepted": 0, "angle_from_the_leaving_atom": 91}, {"atoms": "Si4–F8", "group": "F", "length_ang": 1.702, "bond_order": 0.49, "charge": -0.62, "hydrogen_bonds_accepted": 0, "angle_from_the_leaving_atom": 88}, {"atoms": "Si4–O9", "group": "OH", "length_ang": 1.681, "bond_order": 0.68, "charge": -0.96, "hydrogen_bonds_accepted": 0, "angle_from_the_leaving_atom": 95}]}, {"point": "saddle 5", "what": "Between the two ends of its descents, H19 moves from N5 to O10.", "unstable_mode_per_cm": "992i", "that_mode_mostly_changes": ["O10–H19", "N5–H19"], "free_energy_at_25_C_kJ_per_mol": {"ωB97M-V": -118.5, "PBE0-D3(BJ)": -115.4, "r²SCAN-D4": -127.7, "LC-ωPBE-D3(BJ)": -124.5, "ωB97M-V in C-PCM": -121.0}, "energy_without_thermal_terms_by_ωB97M-V_kJ_per_mol": -205.8, "centre": "Si4", "centre's_charge": 1.76, "centre's_neighbours": [{"atoms": "Si4–N2", "group": "NH(C)(Si), which leaves", "length_ang": 1.992, "bond_order": 0.46, "charge": -0.78, "hydrogen_bonds_accepted": 0}, {"atoms": "Si4–N5", "group": "NH₃", "length_ang": 1.854, "bond_order": 0.59, "charge": -0.87, "hydrogen_bonds_accepted": 0, "angle_from_the_leaving_atom": 91}, {"atoms": "Si4–N6", "group": "NH₃", "length_ang": 1.96, "bond_order": 0.47, "charge": -0.75, "hydrogen_bonds_accepted": 0, "angle_from_the_leaving_atom": 174}, {"atoms": "Si4–N7", "group": "NH₃", "length_ang": 1.966, "bond_order": 0.46, "charge": -0.74, "hydrogen_bonds_accepted": 0, "angle_from_the_leaving_atom": 89}, {"atoms": "Si4–F8", "group": "F", "length_ang": 1.707, "bond_order": 0.49, "charge": -0.62, "hydrogen_bonds_accepted": 0, "angle_from_the_leaving_atom": 88}, {"atoms": "Si4–O9", "group": "OH", "length_ang": 1.699, "bond_order": 0.64, "charge": -0.92, "hydrogen_bonds_accepted": 1, "angle_from_the_leaving_atom": 94}], "other_changing_bonds": [{"atoms": "N5–H19", "length_ang": 1.262, "bond_order": 0.47}, {"atoms": "O10–H19", "length_ang": 1.25, "bond_order": 0.4}]}, {"point": "intermediate 6", "what": "an adduct", "molecules": "Si₂CH₁₆N₄OF⁺ + 3 H₂O", "free_energy_at_25_C_kJ_per_mol": {"ωB97M-V": -132.1, "PBE0-D3(BJ)": -120.0, "r²SCAN-D4": -129.9, "LC-ωPBE-D3(BJ)": -132.6, "ωB97M-V in C-PCM": -132.0}, "energy_without_thermal_terms_by_ωB97M-V_kJ_per_mol": -228.0, "centre": "Si4", "centre's_charge": 1.76, "centre's_neighbours": [{"atoms": "Si4–N2", "group": "NH(C)(Si), which leaves", "length_ang": 2.023, "bond_order": 0.42, "charge": -0.76, "hydrogen_bonds_accepted": 0}, {"atoms": "Si4–N5", "group": "NH₂", "length_ang": 1.8, "bond_order": 0.67, "charge": -0.99, "hydrogen_bonds_accepted": 1, "angle_from_the_leaving_atom": 91}, {"atoms": "Si4–N6", "group": "NH₃", "length_ang": 1.967, "bond_order": 0.46, "charge": -0.75, "hydrogen_bonds_accepted": 0, "angle_from_the_leaving_atom": 174}, {"atoms": "Si4–N7", "group": "NH₃", "length_ang": 1.988, "bond_order": 0.45, "charge": -0.74, "hydrogen_bonds_accepted": 0, "angle_from_the_leaving_atom": 88}, {"atoms": "Si4–F8", "group": "F", "length_ang": 1.71, "bond_order": 0.49, "charge": -0.63, "hydrogen_bonds_accepted": 0, "angle_from_the_leaving_atom": 88}, {"atoms": "Si4–O9", "group": "OH", "length_ang": 1.707, "bond_order": 0.63, "charge": -0.92, "hydrogen_bonds_accepted": 1, "angle_from_the_leaving_atom": 92}]}, {"point": "saddle 6", "what": "Between the two ends of its descents, Si4–N2 breaks.", "unstable_mode_per_cm": "80i", "that_mode_mostly_changes": ["N2–Si4"], "free_energy_at_25_C_kJ_per_mol": {"ωB97M-V": -113.8, "PBE0-D3(BJ)": -102.7, "r²SCAN-D4": -110.9, "LC-ωPBE-D3(BJ)": -110.7, "ωB97M-V in C-PCM": -112.7}, "energy_without_thermal_terms_by_ωB97M-V_kJ_per_mol": -201.7, "centre": "Si4", "centre's_charge": 1.82, "centre's_neighbours": [{"atoms": "Si4–N2", "group": "NH(C)(Si), which leaves", "length_ang": 2.758, "bond_order": 0.12, "charge": -0.84, "hydrogen_bonds_accepted": 0}, {"atoms": "Si4–N5", "group": "NH₂", "length_ang": 1.752, "bond_order": 0.74, "charge": -1.01, "hydrogen_bonds_accepted": 1, "angle_from_the_leaving_atom": 171}, {"atoms": "Si4–N6", "group": "NH₃", "length_ang": 1.913, "bond_order": 0.5, "charge": -0.77, "hydrogen_bonds_accepted": 0, "angle_from_the_leaving_atom": 81}, {"atoms": "Si4–N7", "group": "NH₃", "length_ang": 1.921, "bond_order": 0.5, "charge": -0.74, "hydrogen_bonds_accepted": 0, "angle_from_the_leaving_atom": 75}, {"atoms": "Si4–F8", "group": "F", "length_ang": 1.678, "bond_order": 0.54, "charge": -0.61, "hydrogen_bonds_accepted": 0, "angle_from_the_leaving_atom": 84}, {"atoms": "Si4–O9", "group": "OH", "length_ang": 1.693, "bond_order": 0.68, "charge": -0.87, "hydrogen_bonds_accepted": 1, "angle_from_the_leaving_atom": 77}]}, {"point": "the products' complex", "molecules": "SiH₁₁N₃O₂F⁺ + SiCH₇N + 2 H₂O", "free_energy_at_25_C_kJ_per_mol": {"ωB97M-V": -207.2, "PBE0-D3(BJ)": -196.1, "r²SCAN-D4": -208.8, "LC-ωPBE-D3(BJ)": -207.4, "ωB97M-V in C-PCM": -206.5}, "energy_without_thermal_terms_by_ωB97M-V_kJ_per_mol": -301.0, "centre": "Si4", "centre's_charge": 1.83, "centre's_neighbours": [{"atoms": "Si4–N2", "group": "NH(C)(Si), which leaves", "length_ang": 3.969, "bond_order": 0, "charge": -0.84, "hydrogen_bonds_accepted": 1}, {"atoms": "Si4–N5", "group": "NH₃", "length_ang": 1.952, "bond_order": 0.46, "charge": -0.75, "hydrogen_bonds_accepted": 0}, {"atoms": "Si4–N6", "group": "NH₃", "length_ang": 1.958, "bond_order": 0.45, "charge": -0.75, "hydrogen_bonds_accepted": 0}, {"atoms": "Si4–N7", "group": "NH₃", "length_ang": 1.975, "bond_order": 0.45, "charge": -0.76, "hydrogen_bonds_accepted": 0}, {"atoms": "Si4–F8", "group": "F", "length_ang": 1.706, "bond_order": 0.5, "charge": -0.65, "hydrogen_bonds_accepted": 0}, {"atoms": "Si4–O9", "group": "OH", "length_ang": 1.727, "bond_order": 0.61, "charge": -0.89, "hydrogen_bonds_accepted": 1}, {"atoms": "Si4–O10", "group": "OH", "length_ang": 1.7, "bond_order": 0.63, "charge": -0.93, "hydrogen_bonds_accepted": 1}]}], "another_path": {"mechanism": "associative: the centre takes a new group, and the bond breaks afterwards", "points": ["the reactants' complex", "held point 1", "intermediate 1", "saddle 1", "intermediate 2", "saddle 2", "intermediate 3", "saddle 3", "intermediate 4", "saddle 4", "intermediate 5", {"point": "saddle 7", "what": "Between the two ends of its descents, H28 moves from O11 to O10 and H31 moves from O9 to O11.", "unstable_mode_per_cm": "670i", "that_mode_mostly_changes": ["O11–H28", "O10–H28"], "free_energy_at_25_C_kJ_per_mol": {"ωB97M-V": -114.9, "PBE0-D3(BJ)": -112.7, "r²SCAN-D4": -127.3, "LC-ωPBE-D3(BJ)": -122.5, "ωB97M-V in C-PCM": -113.1}, "energy_without_thermal_terms_by_ωB97M-V_kJ_per_mol": -204.4, "centre": "Si4", "centre's_charge": 1.77, "centre's_neighbours": [{"atoms": "Si4–N2", "group": "NH(C)(Si), which leaves", "length_ang": 1.96, "bond_order": 0.48, "charge": -0.79, "hydrogen_bonds_accepted": 0}, {"atoms": "Si4–N5", "group": "NH₃", "length_ang": 1.941, "bond_order": 0.49, "charge": -0.76, "hydrogen_bonds_accepted": 0, "angle_from_the_leaving_atom": 90}, {"atoms": "Si4–N6", "group": "NH₃", "length_ang": 1.955, "bond_order": 0.47, "charge": -0.75, "hydrogen_bonds_accepted": 0, "angle_from_the_leaving_atom": 176}, {"atoms": "Si4–N7", "group": "NH₃", "length_ang": 1.942, "bond_order": 0.49, "charge": -0.75, "hydrogen_bonds_accepted": 0, "angle_from_the_leaving_atom": 92}, {"atoms": "Si4–F8", "group": "F", "length_ang": 1.702, "bond_order": 0.49, "charge": -0.62, "hydrogen_bonds_accepted": 0, "angle_from_the_leaving_atom": 89}, {"atoms": "Si4–O9", "group": "OH", "length_ang": 1.677, "bond_order": 0.68, "charge": -0.94, "hydrogen_bonds_accepted": 1, "angle_from_the_leaving_atom": 94}], "other_changing_bonds": [{"atoms": "O9–H31", "length_ang": 1.026, "bond_order": 0.65}, {"atoms": "O10–H28", "length_ang": 1.157, "bond_order": 0.49}, {"atoms": "O11–H28", "length_ang": 1.274, "bond_order": 0.38}, {"atoms": "O11–H31", "length_ang": 1.55, "bond_order": 0.2}]}, {"point": "intermediate 7", "what": "an adduct", "molecules": "Si₂CH₁₆N₄OF⁺ + 3 H₂O", "free_energy_at_25_C_kJ_per_mol": {"ωB97M-V": -123.6, "PBE0-D3(BJ)": -116.8, "r²SCAN-D4": -129.3, "LC-ωPBE-D3(BJ)": -127.0, "ωB97M-V in C-PCM": -122.1}, "energy_without_thermal_terms_by_ωB97M-V_kJ_per_mol": -219.6, "centre": "Si4", "centre's_charge": 1.75, "centre's_neighbours": [{"atoms": "Si4–N2", "group": "NH(C)(Si), which leaves", "length_ang": 2.005, "bond_order": 0.44, "charge": -0.78, "hydrogen_bonds_accepted": 0}, {"atoms": "Si4–N5", "group": "NH₃", "length_ang": 1.965, "bond_order": 0.46, "charge": -0.75, "hydrogen_bonds_accepted": 0, "angle_from_the_leaving_atom": 90}, {"atoms": "Si4–N6", "group": "NH₃", "length_ang": 1.973, "bond_order": 0.45, "charge": -0.75, "hydrogen_bonds_accepted": 0, "angle_from_the_leaving_atom": 172}, {"atoms": "Si4–N7", "group": "NH₃", "length_ang": 1.964, "bond_order": 0.46, "charge": -0.75, "hydrogen_bonds_accepted": 0, "angle_from_the_leaving_atom": 91}, {"atoms": "Si4–F8", "group": "F", "length_ang": 1.723, "bond_order": 0.47, "charge": -0.63, "hydrogen_bonds_accepted": 0, "angle_from_the_leaving_atom": 86}, {"atoms": "Si4–O9", "group": "O", "length_ang": 1.622, "bond_order": 0.84, "charge": -1.1, "hydrogen_bonds_accepted": 2, "angle_from_the_leaving_atom": 95}]}, {"point": "saddle 8", "what": "Between the two ends of its descents, Si4–N2 breaks.", "unstable_mode_per_cm": "55i", "that_mode_mostly_changes": ["N2–Si4"], "free_energy_at_25_C_kJ_per_mol": {"ωB97M-V": -101.4, "PBE0-D3(BJ)": -91.6, "r²SCAN-D4": -103.2, "LC-ωPBE-D3(BJ)": -99.0, "ωB97M-V in C-PCM": -99.7}, "energy_without_thermal_terms_by_ωB97M-V_kJ_per_mol": -181.0, "centre": "Si4", "centre's_charge": 1.82, "centre's_neighbours": [{"atoms": "Si4–N2", "group": "NH(C)(Si), which leaves", "length_ang": 2.902, "bond_order": 0.08, "charge": -0.84, "hydrogen_bonds_accepted": 0}, {"atoms": "Si4–N5", "group": "NH₃", "length_ang": 1.936, "bond_order": 0.48, "charge": -0.75, "hydrogen_bonds_accepted": 0, "angle_from_the_leaving_atom": 86}, {"atoms": "Si4–N6", "group": "NH₃", "length_ang": 1.956, "bond_order": 0.47, "charge": -0.75, "hydrogen_bonds_accepted": 0, "angle_from_the_leaving_atom": 89}, {"atoms": "Si4–N7", "group": "NH₃", "length_ang": 1.874, "bond_order": 0.52, "charge": -0.78, "hydrogen_bonds_accepted": 0, "angle_from_the_leaving_atom": 172}, {"atoms": "Si4–F8", "group": "F", "length_ang": 1.657, "bond_order": 0.56, "charge": -0.6, "hydrogen_bonds_accepted": 0, "angle_from_the_leaving_atom": 74}, {"atoms": "Si4–O9", "group": "O", "length_ang": 1.586, "bond_order": 0.98, "charge": -1.07, "hydrogen_bonds_accepted": 2, "angle_from_the_leaving_atom": 79}]}, "the products' complex"]}, "net_reaction": {"about": "That bond's reaction with the neutral reagent, between separate molecules in the continuum with no explicit water, each at 1 mol/L but for water, which is pure. Against eight measured equilibria, ωB97M-V's net reactions are 28 kJ/mol (109%) too favourable for the four in which HF replaces a borate's OH, and 6 (47%) off on average for the rest. Against the NBS tables (Wagman et al., J. Phys. Chem. Ref. Data 11, Suppl. 2, 1982), ωB97M-V in SMD hydrates a lone HF 14 kJ/mol (43%) too weakly, and a water 4 kJ/mol (16%) too strongly, which by itself makes the side with HF too high.", "smiles": "CN([SiH3])[Si](N)(N)N + F >> CN[SiH3] + N[Si](N)(N)F", "free_energy_at_25_C_kJ_per_mol": {"ωB97M-V": -94.9, "PBE0-D3(BJ)": -90.9, "r²SCAN-D4": -99.5, "LC-ωPBE-D3(BJ)": -90.4, "CCSD(T)": -92.3, "ωB97M-V in C-PCM": -93.7}, "energy_without_thermal_terms_by_ωB97M-V_kJ_per_mol": -81.2}, "other_saddles_or_held_points": {"about": "These are the structures' own B3LYP-D4 energies, with no thermal terms, above the reactants' complex. None is on the paths above.", "list": [{"between": ["an adduct", "an adduct"], "is_a_saddle": true, "energy_kJ_per_mol": -26.4, "changing_bonds_ang": ["Si–O 2.53"]}, {"between": ["intermediate 4", "an adduct"], "is_a_saddle": true, "energy_kJ_per_mol": -25.4, "changing_bonds_ang": ["N–H 1.31", "O–H 1.20"]}, {"between": ["the products' complex", "an adduct"], "is_a_saddle": true, "energy_kJ_per_mol": -11.2, "changing_bonds_ang": ["N–Si 3.13"]}, {"between": ["an adduct", "an adduct"], "is_a_saddle": true, "energy_kJ_per_mol": -0.7, "changing_bonds_ang": ["O–H 1.25", "O–H 1.17"]}, {"between": ["intermediate 4", "an adduct"], "is_a_saddle": true, "energy_kJ_per_mol": 6.9, "changing_bonds_ang": ["Si–O 2.94", "N–H 1.11", "O–H 1.49"]}, {"between": ["an adduct", "an adduct"], "is_a_saddle": true, "energy_kJ_per_mol": 7.2, "changing_bonds_ang": ["N–H 1.55", "O–H 1.32", "O–H 1.13", "O–H 1.07"]}, {"between": ["the reactants' complex", "an adduct"], "is_a_saddle": true, "energy_kJ_per_mol": 18.5, "changing_bonds_ang": ["Si–F 2.33"]}, {"between": ["the reactants' complex", "an adduct"], "is_a_saddle": true, "energy_kJ_per_mol": 28.2, "changing_bonds_ang": ["Si–F 2.47", "F–H 1.14", "O–H 1.21"]}]}, "starts_in_the_search": 9233, "doubts": ["Some of these results are doubtful; see the notes after them."], "series": ["Si(NH₂)₃ bound to N, in which what changes is the group that leaves", "Si(NH₂)₃–N(CH₃)SiH₃ with each etchant"], "structures_ang": {"the separate cluster": ["C -0.210 1.441 1.436", "N 0.425 0.470 0.526", "Si 2.109 0.106 0.694", "Si -0.575 -0.414 -0.587", "N -1.795 0.689 -1.086", "N -1.453 -1.783 -0.027", "N 0.568 -1.081 -1.690", "H -1.119 1.023 1.902", "H -0.501 2.368 0.912", "H 0.473 1.723 2.251", "H 2.621 0.899 1.843", "H 2.921 0.471 -0.499", "H 2.379 -1.330 0.976", "H -2.539 0.374 -1.705", "H -1.559 1.660 -1.277", "H -0.954 -2.622 0.259", "H -2.280 -1.647 0.549", "H 1.196 -0.473 -2.211", "H 0.293 -1.875 -2.266"], "the reactants' complex": ["C 0.799 -3.515 -0.503", "N 1.211 -2.384 0.367", "Si 2.800 -2.540 1.058", "Si 0.084 -1.140 0.655", "N -0.160 -0.292 -0.966", "N -1.400 -1.750 1.169", "N 0.594 0.175 1.624", "F 1.837 1.709 -0.978", "O -2.494 1.374 -0.814", "O -1.567 3.367 -2.466", "O 0.337 3.508 -0.544", "O -1.194 2.340 1.378", "H 1.602 -3.774 -1.212", "H -0.090 -3.258 -1.098", "H 0.557 -4.412 0.091", "H 3.813 -2.633 -0.025", "H 2.893 -3.787 1.863", "H 3.081 -1.369 1.916", "H -0.197 -0.949 -1.755", "H -1.048 0.257 -0.988", "H -1.602 -2.746 1.188", "H -2.238 -1.181 1.265", "H 0.674 -0.005 2.626", "H 1.412 0.704 1.314", "H 1.186 2.523 -0.788", "H -3.392 1.027 -0.709", "H 0.610 0.378 -1.158", "H -2.235 1.748 0.062", "H -2.018 2.624 -2.000", "H -1.253 2.990 -3.303", "H -0.304 3.533 -1.306", "H -0.210 3.207 0.226", "H -0.608 1.563 1.585", "H -1.479 2.710 2.227"], "held point 1": ["C 2.568 1.790 0.574", "N 1.700 0.790 1.242", "Si 1.825 0.707 2.975", "Si 0.598 -0.087 0.294", "N 1.684 -1.370 -0.526", "N -0.547 -1.134 0.919", "N 0.241 0.778 -1.268", "F -1.347 -0.646 -2.716", "O -1.042 1.560 0.924", "O -3.603 -0.917 -1.480", "O 0.135 -2.756 -2.425", "O -3.585 0.808 0.607", "H 2.027 2.728 0.370", "H 2.970 1.404 -0.377", "H 3.435 2.028 1.209", "H 1.381 1.978 3.607", "H 0.982 -0.405 3.463", "H 3.244 0.487 3.353", "H 1.183 -1.936 -1.259", "H 2.050 -2.036 0.165", "H -1.352 -0.839 1.461", "H -2.731 -0.845 -1.962", "H 1.072 0.942 -1.850", "H -0.189 1.693 -1.093", "H 2.510 -0.958 -0.977", "H 0.582 -2.959 -3.260", "H -0.449 0.209 -1.882", "H -0.948 1.937 1.811", "H -3.656 -1.836 -1.179", "H -2.007 1.323 0.826", "H -0.472 -1.990 -2.626", "H -3.612 0.176 -0.161", "H -0.446 -2.144 0.866", "H -4.199 1.521 0.374"], "intermediate 1": ["C 2.610 0.311 1.347", "N 1.393 0.885 0.732", "Si 1.265 2.614 0.793", "Si 0.255 -0.175 -0.001", "N -0.302 0.429 -1.673", "N -0.389 -1.585 0.689", "N 1.573 -1.264 -0.945", "F -2.240 -1.196 -2.393", "O -1.206 0.818 0.640", "O -3.410 -0.066 -0.391", "O -0.226 -2.877 -2.587", "O -1.388 1.024 3.233", "H 3.461 0.280 0.645", "H 2.425 -0.711 1.713", "H 2.918 0.903 2.224", "H 2.623 3.191 0.616", "H 0.380 3.098 -0.292", "H 0.736 3.105 2.095", "H -1.082 -0.198 -2.047", "H 0.433 0.449 -2.388", "H -1.206 -1.582 1.291", "H -3.065 -0.539 -1.207", "H 2.254 -0.710 -1.475", "H 1.092 -1.898 -1.615", "H -0.690 1.378 -1.635", "H -0.021 -2.993 -3.526", "H 2.121 -1.864 -0.320", "H -1.272 0.889 1.647", "H -4.002 0.628 -0.719", "H -2.122 0.533 0.284", "H -1.041 -2.306 -2.566", "H -1.085 0.218 3.683", "H 0.010 -2.513 0.585", "H -0.803 1.726 3.561"], "saddle 1": ["C 1.539 -0.876 0.904", "N 0.322 -0.171 1.357", "Si 0.446 0.625 2.896", "Si -1.168 -0.252 0.492", "N -0.949 0.154 -1.317", "N -2.720 -0.654 1.063", "N -0.903 -2.158 0.002", "F 1.026 2.004 -1.759", "O -1.488 1.520 0.808", "O 2.491 0.045 -2.688", "O 0.658 -1.974 -2.501", "O 0.039 3.251 0.095", "H 2.440 -0.353 1.259", "H 1.591 -1.915 1.273", "H 1.606 -0.894 -0.192", "H 1.360 -0.173 3.754", "H 1.021 1.995 2.794", "H -0.878 0.716 3.553", "H -0.632 -0.634 -1.908", "H 0.522 -2.375 -3.371", "H -3.085 -1.600 1.120", "H -3.317 0.010 1.549", "H -1.745 -2.563 -0.420", "H -0.694 -2.723 0.832", "H -1.824 0.508 -1.720", "H -2.395 1.849 0.707", "H -0.231 0.906 -1.469", "H -0.727 2.396 0.488", "H 1.990 0.816 -2.308", "H 3.243 -0.088 -2.092", "H 1.376 -1.301 -2.620", "H -0.150 -2.328 -0.680", "H 0.543 2.792 -0.691", "H 0.692 3.444 0.788"], "intermediate 2": ["C 1.538 2.064 -1.527", "N 1.646 0.609 -1.289", "Si 3.165 -0.105 -1.700", "Si 0.424 -0.174 -0.338", "N 0.797 -1.490 0.740", "N 0.685 1.066 1.210", "N -0.006 -1.499 -1.746", "F -1.666 0.335 3.217", "O -1.132 0.373 -0.543", "O -3.133 -1.509 -0.063", "O -2.292 2.081 1.213", "O -1.603 -1.782 2.157", "H 2.109 2.657 -0.789", "H 1.917 2.321 -2.529", "H 0.488 2.391 -1.485", "H 4.278 0.376 -0.833", "H 3.052 -1.576 -1.553", "H 3.526 0.236 -3.102", "H 1.412 -1.317 1.535", "H -2.215 1.518 2.015", "H 1.655 1.045 1.540", "H 0.484 2.044 0.985", "H -0.779 -2.120 -1.483", "H -0.299 -1.016 -2.600", "H 1.023 -2.403 0.350", "H -2.526 -0.796 -0.366", "H 0.090 0.834 2.016", "H -1.514 1.058 0.063", "H -2.278 -1.760 1.425", "H -3.999 -1.084 0.033", "H -3.242 2.146 1.036", "H 0.778 -2.106 -2.009", "H -1.656 -0.642 2.749", "H -0.726 -1.773 1.670"], "saddle 2": ["C 3.028 0.725 -0.545", "N 1.739 0.455 -1.220", "Si 1.619 1.102 -2.824", "Si 0.414 -0.160 -0.301", "N 0.721 -1.396 0.965", "N 0.592 1.201 1.123", "N 0.056 -1.634 -1.573", "F -1.514 0.798 2.998", "O -1.145 0.303 -0.597", "O -3.019 -1.686 0.160", "O -2.487 2.042 0.946", "O -1.397 -1.571 2.328", "H 3.181 0.047 0.309", "H 3.865 0.551 -1.240", "H 3.105 1.763 -0.177", "H 2.712 0.568 -3.677", "H 0.304 0.719 -3.391", "H 1.736 2.586 -2.827", "H 1.433 -1.137 1.654", "H -2.246 1.600 1.808", "H 1.507 1.214 1.582", "H 0.463 2.140 0.734", "H -0.661 -2.285 -1.234", "H -0.296 -1.283 -2.469", "H 0.971 -2.331 0.633", "H -2.506 -0.957 -0.252", "H -0.113 1.092 1.880", "H -1.596 1.018 -0.070", "H -2.112 -1.695 1.647", "H -3.926 -1.351 0.234", "H -3.435 1.883 0.825", "H 0.891 -2.191 -1.784", "H -1.501 -0.596 2.670", "H -0.381 -1.535 1.686"], "intermediate 3": ["C -2.738 1.600 -0.587", "N -1.447 1.602 0.141", "Si -1.275 2.913 1.266", "Si -0.415 0.228 0.075", "N 1.218 1.280 -0.276", "N -0.176 -0.461 -1.632", "N -1.835 -1.092 0.298", "F 1.475 -2.445 -1.360", "O 0.279 -0.461 1.388", "O -0.359 -3.600 0.112", "O 3.305 -0.803 -0.585", "O 2.882 -0.223 2.031", "H -3.562 1.180 0.016", "H -2.669 1.029 -1.525", "H -3.015 2.629 -0.866", "H -2.382 2.910 2.259", "H -1.312 4.218 0.556", "H 0.019 2.760 1.972", "H 1.103 1.946 -1.046", "H 2.034 0.683 -0.506", "H 0.510 -1.294 -1.587", "H 0.220 0.205 -2.305", "H -1.435 -2.052 0.261", "H -2.607 -1.061 -0.375", "H 1.505 1.834 0.537", "H 2.673 -1.509 -0.908", "H -2.257 -0.985 1.225", "H 1.223 -0.304 1.654", "H 0.376 -3.245 -0.457", "H 4.118 -0.899 -1.102", "H 3.215 -0.519 1.149", "H -0.757 -4.316 -0.405", "H -1.033 -0.820 -2.068", "H 3.124 -0.928 2.651"], "saddle 3": ["C -1.821 2.159 1.494", "N -1.279 1.656 0.217", "Si -1.746 2.423 -1.267", "Si -0.341 0.208 0.169", "N 1.436 0.980 -0.001", "N 0.137 -0.056 1.996", "N -1.732 -1.090 0.488", "F 1.350 -1.814 0.513", "O -0.310 -0.329 -1.393", "O -0.406 -3.685 0.704", "O 3.090 -2.011 -1.379", "O 1.939 -0.064 -2.866", "H -2.409 1.391 2.024", "H -2.490 3.014 1.322", "H -1.020 2.505 2.170", "H -2.823 1.703 -2.002", "H -0.591 2.555 -2.189", "H -2.254 3.776 -0.930", "H 1.629 1.724 0.678", "H 1.577 1.397 -0.927", "H -0.637 -0.295 2.625", "H 0.619 0.739 2.431", "H -1.381 -2.059 0.628", "H -2.335 -1.122 -0.340", "H 2.165 0.266 0.109", "H 3.959 -1.806 -1.003", "H -2.343 -0.872 1.283", "H 0.484 -0.203 -1.970", "H -0.362 -4.071 1.591", "H 2.449 -1.964 -0.612", "H 2.454 -0.784 -2.413", "H 0.368 -3.057 0.651", "H 0.792 -0.857 1.980", "H 1.831 -0.357 -3.783"], "intermediate 4": ["C 2.087 1.483 -2.361", "N 0.869 0.936 -1.758", "Si -0.619 0.980 -2.622", "Si 0.891 0.191 -0.140", "N 0.503 1.866 0.810", "N 0.897 -0.648 1.693", "N 1.422 -1.557 -0.845", "F 2.536 0.486 0.151", "O -2.239 -1.373 2.975", "O -2.232 1.047 1.708", "O -1.681 -2.674 0.608", "O -0.772 -0.264 -0.252", "H 2.520 2.301 -1.758", "H 1.884 1.891 -3.363", "H 2.875 0.716 -2.477", "H -1.175 -0.340 -3.034", "H -0.343 1.712 -3.895", "H -1.723 1.729 -1.959", "H 0.567 2.647 0.151", "H 1.163 2.069 1.566", "H 0.231 -0.203 2.333", "H 1.815 -0.601 2.144", "H 0.632 -2.030 -1.295", "H 2.130 -1.419 -1.572", "H 0.623 -1.635 1.677", "H -2.337 0.219 2.242", "H -2.070 -1.941 2.183", "H -3.071 -1.699 3.351", "H -3.130 1.352 1.512", "H -1.391 0.225 0.334", "H -0.932 -3.288 0.656", "H 1.825 -2.224 -0.179", "H -0.443 1.892 1.218", "H -1.312 -1.848 0.201"], "saddle 4": ["C -1.972 -0.276 0.804", "N -1.090 -0.612 -0.355", "Si -2.069 -0.963 -1.814", "Si 0.449 0.474 -0.613", "N 1.502 -1.066 -1.132", "N 1.993 1.633 -0.995", "N -0.565 2.111 -0.279", "F 0.041 0.675 -2.257", "O 0.989 0.412 0.992", "O -0.114 -2.868 0.243", "O 1.690 2.597 2.448", "O 0.824 -1.889 2.462", "H -1.365 0.032 1.664", "H -2.677 0.535 0.564", "H -2.557 -1.161 1.093", "H -3.128 -1.901 -1.367", "H -2.710 0.266 -2.326", "H -1.231 -1.629 -2.830", "H 1.063 -1.948 -0.795", "H 1.616 -1.152 -2.147", "H 2.143 2.323 -0.251", "H 1.893 2.153 -1.874", "H -1.508 2.082 -0.679", "H -0.136 2.951 -0.681", "H 2.442 -1.052 -0.725", "H 0.865 2.964 2.799", "H -0.675 2.299 0.723", "H 0.902 -0.412 1.532", "H -0.669 -1.703 -0.064", "H -0.768 -3.576 0.160", "H 1.413 1.787 1.953", "H 0.409 -2.388 1.688", "H 2.878 1.122 -1.068", "H 0.124 -1.819 3.128"], "intermediate 5": ["C -1.987 0.055 0.591", "N -0.887 -0.330 -0.350", "Si -1.549 -1.159 -1.819", "Si 0.507 1.014 -0.675", "N 1.819 -0.388 -0.725", "N 1.866 2.336 -1.176", "N -0.816 2.432 -0.781", "F 0.264 0.792 -2.345", "O 0.757 1.355 0.952", "O 0.590 -2.244 0.915", "O 1.717 -0.627 2.615", "O -1.208 -2.779 2.803", "H -1.562 0.567 1.461", "H -2.713 0.718 0.099", "H -2.517 -0.845 0.928", "H -2.476 -2.191 -1.301", "H -2.299 -0.181 -2.630", "H -0.440 -1.802 -2.546", "H 1.498 -1.211 -0.145", "H 2.011 -0.730 -1.672", "H 1.758 2.682 -2.136", "H 2.824 1.977 -1.114", "H -0.466 3.278 -1.243", "H -1.133 2.729 0.148", "H 2.720 -0.106 -0.326", "H 1.225 -0.664 3.448", "H -1.653 2.172 -1.314", "H 1.096 0.659 1.563", "H -0.370 -1.112 0.152", "H 0.863 -3.120 0.607", "H 1.333 -1.365 2.042", "H -0.553 -2.571 2.068", "H 1.844 3.152 -0.555", "H -2.066 -2.492 2.460"], "saddle 5": ["C -2.199 -0.269 0.809", "N -1.228 -0.752 -0.224", "Si -2.088 -1.417 -1.675", "Si 0.338 0.409 -0.633", "N 1.437 -1.081 -0.737", "N 1.771 1.631 -1.176", "N -0.855 1.972 -0.652", "F -0.056 0.260 -2.287", "O 0.678 0.725 1.001", "O 0.415 -2.856 0.700", "O 1.111 -1.357 2.745", "O 1.556 3.226 1.547", "H -1.653 0.200 1.635", "H -2.897 0.462 0.378", "H -2.781 -1.116 1.197", "H -3.127 -2.324 -1.132", "H -2.734 -0.303 -2.393", "H -1.135 -2.185 -2.495", "H 0.990 -2.053 -0.065", "H 1.590 -1.400 -1.696", "H 1.877 2.421 -0.524", "H 1.631 2.023 -2.113", "H -1.747 1.794 -1.124", "H -0.455 2.778 -1.142", "H 2.363 -0.908 -0.338", "H 0.427 -1.381 3.431", "H -1.078 2.298 0.293", "H 0.836 -0.021 1.629", "H -0.778 -1.592 0.201", "H 0.598 -3.766 0.430", "H 0.853 -2.065 2.086", "H 2.401 3.196 2.020", "H 2.683 1.166 -1.198", "H 1.256 2.285 1.494"], "intermediate 6": ["C -2.274 -0.094 0.773", "N -1.248 -0.674 -0.150", "Si -2.028 -1.530 -1.546", "Si 0.355 0.449 -0.658", "N 1.373 -1.026 -0.830", "N 1.772 1.690 -1.226", "N -0.822 2.051 -0.616", "F -0.158 0.346 -2.287", "O 0.738 0.751 0.978", "O 0.559 -3.205 0.572", "O 0.871 -1.443 2.659", "O 1.606 3.220 1.637", "H -1.773 0.466 1.572", "H -2.950 0.576 0.227", "H -2.871 -0.899 1.224", "H -2.971 -2.501 -0.939", "H -2.782 -0.530 -2.324", "H -1.008 -2.245 -2.329", "H 0.916 -2.473 -0.033", "H 1.564 -1.285 -1.798", "H 1.877 2.499 -0.600", "H 1.634 2.053 -2.175", "H -1.726 1.900 -1.073", "H -0.416 2.855 -1.105", "H 2.276 -0.938 -0.362", "H 0.089 -1.472 3.231", "H -1.016 2.371 0.338", "H 0.806 -0.024 1.582", "H -0.788 -1.409 0.398", "H 1.175 -3.947 0.488", "H 0.752 -2.187 2.019", "H 2.471 3.158 2.068", "H 2.680 1.217 -1.228", "H 1.315 2.282 1.511"], "saddle 6": ["C -1.134 1.008 -2.235", "N -0.410 -0.249 -1.964", "Si 0.761 -0.756 -3.165", "Si 0.750 -0.615 0.512", "N 1.393 -0.611 2.141", "N -1.052 -0.298 1.071", "N 0.930 1.266 0.164", "F 2.174 -0.756 -0.363", "O 0.242 -2.179 0.106", "O 1.018 1.715 3.646", "O -2.218 -2.812 -0.974", "O -1.074 2.416 2.065", "H -0.420 1.819 -2.450", "H -1.818 0.929 -3.097", "H -1.725 1.310 -1.357", "H 0.171 -0.790 -4.533", "H 1.242 -2.110 -2.818", "H 1.871 0.226 -3.176", "H 1.801 2.277 3.539", "H 0.939 -1.270 2.777", "H -1.333 -1.016 1.748", "H -1.734 -0.359 0.308", "H 0.140 1.861 0.446", "H 1.129 1.468 -0.819", "H 2.396 -0.796 2.191", "H -1.330 -2.694 -0.564", "H 1.740 1.612 0.690", "H 0.917 -2.715 -0.334", "H -1.084 -0.998 -1.783", "H 1.207 0.895 3.103", "H -2.081 -3.459 -1.681", "H -1.843 2.766 2.538", "H -1.199 0.624 1.526", "H -0.363 2.290 2.743"], "the products' complex": ["C -1.712 -1.862 -1.430", "N -1.551 -1.816 0.031", "Si -2.932 -1.484 1.038", "Si 0.757 1.405 -0.185", "N 2.562 1.236 0.537", "N -1.041 1.805 -0.851", "N 0.479 2.760 1.224", "F 1.316 2.701 -1.144", "O 1.061 0.268 -1.449", "O 0.170 0.234 0.899", "O 1.837 -1.835 1.762", "O 2.064 -2.218 -1.028", "H -0.728 -1.908 -1.918", "H -2.310 -2.727 -1.770", "H -2.216 -0.947 -1.777", "H -2.485 -1.561 2.449", "H -4.071 -2.422 0.833", "H -3.408 -0.115 0.716", "H 3.048 0.461 0.074", "H 3.137 2.071 0.388", "H -1.133 2.755 -1.224", "H -1.777 1.683 -0.147", "H 0.587 2.352 2.159", "H -0.456 3.181 1.216", "H 2.588 1.026 1.540", "H 2.006 -2.115 0.836", "H 1.137 3.543 1.155", "H 1.410 0.656 -2.262", "H -0.980 -2.598 0.360", "H -0.412 -0.471 0.509", "H 1.256 -1.054 1.627", "H 1.399 -2.848 -1.342", "H -1.272 1.169 -1.619", "H 1.671 -1.324 -1.208"], "saddle 7": ["C -2.034 -0.033 0.672", "N -1.057 -0.634 -0.295", "Si -1.914 -1.331 -1.735", "Si 0.553 0.419 -0.671", "N 1.602 -1.211 -0.785", "N 2.129 1.456 -1.185", "N -0.468 2.067 -0.788", "F 0.235 0.232 -2.333", "O 0.927 0.661 0.946", "O 0.088 -2.811 0.995", "O 0.834 -1.239 2.681", "O 0.046 2.934 2.095", "H -2.690 0.691 0.170", "H -2.658 -0.827 1.104", "H -1.491 0.472 1.478", "H -3.007 -2.158 -1.174", "H -2.480 -0.226 -2.531", "H -0.971 -2.182 -2.482", "H 1.154 -2.015 -0.307", "H 1.786 -1.499 -1.751", "H 2.202 2.322 -0.639", "H 2.134 1.725 -2.175", "H -0.059 2.730 -1.456", "H -0.526 2.561 0.116", "H 2.514 -1.108 -0.326", "H 1.720 -1.484 2.986", "H -1.429 1.936 -1.118", "H 0.442 -2.137 1.866", "H -0.687 -1.482 0.215", "H -0.543 -3.465 1.326", "H 0.915 -0.104 1.629", "H -0.688 2.716 2.688", "H 3.014 0.965 -1.017", "H 0.406 2.058 1.802"], "intermediate 7": ["C -1.995 -0.419 0.700", "N -0.944 -0.834 -0.284", "Si -1.671 -1.631 -1.737", "Si 0.488 0.524 -0.638", "N 1.806 -0.921 -0.830", "N 1.859 1.799 -1.259", "N -0.848 1.955 -0.793", "F 0.159 0.259 -2.308", "O 0.826 0.784 0.927", "O 0.622 -2.932 1.046", "O 1.093 -0.951 2.786", "O -0.387 2.716 2.123", "H -1.527 0.157 1.505", "H -2.763 0.197 0.214", "H -2.481 -1.308 1.125", "H -2.620 -2.640 -1.207", "H -2.416 -0.621 -2.511", "H -0.608 -2.308 -2.501", "H 1.521 -1.795 -0.367", "H 2.023 -1.159 -1.802", "H 1.712 2.729 -0.854", "H 1.898 1.918 -2.277", "H -1.767 1.645 -1.120", "H -0.567 2.679 -1.462", "H 2.688 -0.662 -0.377", "H 0.384 -0.781 3.423", "H -0.987 2.428 0.112", "H 0.970 -0.247 2.043", "H -0.422 -1.586 0.208", "H 0.006 -3.613 1.352", "H 0.766 -2.317 1.817", "H 0.239 3.449 2.210", "H 2.799 1.527 -0.957", "H 0.144 1.958 1.691"], "saddle 8": ["C -1.136 2.274 1.161", "N -1.004 0.916 1.699", "Si -2.406 0.074 2.272", "Si 0.453 -0.673 -0.244", "N -0.539 0.302 -1.592", "N 1.138 -1.764 1.227", "N 1.165 -1.821 -1.543", "F -0.969 -1.480 0.025", "O 1.486 0.496 0.041", "O -1.044 -2.046 -3.365", "O 1.741 2.447 -1.686", "O 2.181 1.237 2.467", "H -1.976 2.315 0.448", "H -0.223 2.558 0.618", "H -1.325 3.035 1.939", "H -1.973 -1.233 2.817", "H -3.143 0.804 3.347", "H -3.355 -0.103 1.146", "H -0.967 -0.305 -2.306", "H -1.304 0.827 -1.158", "H 0.852 -1.362 2.126", "H 0.816 -2.738 1.235", "H 1.542 -2.703 -1.177", "H 0.455 -2.076 -2.261", "H 0.052 0.995 -2.068", "H 1.695 1.707 -1.001", "H 1.940 -1.366 -2.043", "H -0.896 -2.104 -4.322", "H -0.187 0.853 2.310", "H -1.725 -2.711 -3.176", "H 2.532 2.256 -2.210", "H 1.929 0.973 1.530", "H 2.163 -1.775 1.241", "H 2.032 2.193 2.503"]}, "notes_on_the_results": {"doubts": ["Another path's highest level is nearly as low, and its barrier differs by over 10 kJ/mol. Which of the two is taken is uncertain."]}, "run_times": ["search by a learned potential (OrbMol-v2) plus a model of solvation (34 atoms): 1,099 s on 32 vCPUs (AMD EPYC).", "convergence of saddles, with the descents to their ends, by B3LYP-D4 in C-PCM water, in PySCF, 17 runs (34 atoms): 415 to 1,019 s each on 16 vCPUs (AMD EPYC, Intel Xeon).", "relaxation of the lowest candidates by B3LYP-D4 in C-PCM water, in PySCF, 13 runs (34 atoms): 77 to 809 s each on 16 vCPUs (AMD EPYC, Intel Xeon).", "vibrations by B3LYP-D4 in C-PCM water, in PySCF, 26 runs (34 atoms): 664 to 1,447 s each on 32 vCPUs (AMD EPYC, Intel Xeon).", "def2-TZVPD single points in PySCF, in four functionals in SMD water, and in ωB97M-V also in C-PCM and a vacuum, 28 runs (34 atoms): 580 to 1,230 s each on 8 vCPUs (AMD EPYC, Intel Xeon).", "search by a learned potential (OrbMol-v2) plus a model of solvation, 5 runs (11 to 34 atoms): 122 to 1,459 s each on 16 vCPUs (AMD EPYC, Intel Xeon).", "relaxed scan of a bond by B3LYP-D4 in C-PCM water, in PySCF (34 atoms): 338 s on 16 vCPUs (AMD EPYC).", "relaxation of the lowest candidates by B3LYP-D4 in C-PCM water, in PySCF, 9 runs (2 to 19 atoms): 12 to 374 s each on 4 vCPUs (AMD EPYC, Intel Xeon).", "vibrations by B3LYP-D4 in C-PCM water, in PySCF (19 atoms): 221 s on 16 vCPUs (AMD EPYC).", "vibrations by B3LYP-D4 in C-PCM water, in PySCF, 4 runs (2 to 15 atoms): 7 to 311 s each on 4 vCPUs (AMD EPYC).", "search by a learned potential (OrbMol-v2) plus a model of solvation, 2 runs (2 to 10 atoms): 11 to 29 s each on 4 vCPUs (AMD EPYC).", "def2-TZVPD single points in PySCF, in four functionals in SMD water, and in ωB97M-V also in C-PCM and a vacuum, 5 runs (2 to 19 atoms): 11 to 281 s each on 4 vCPUs (AMD EPYC)."]}